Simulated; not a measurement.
{"formula": "YZr2", "space_group": "Cmcm", "property": "plasma frequency and Fermi velocity", "method": {"name": "r²SCAN", "program": "The DFT code and BoltzTraP2 26.3.1", "known_error": "In our tests on 28 metals, its plasma frequencies missed the measured ones by 13% in the median and were mostly too high, most of all in the magnets Fe and FeSn, at 1.7 and 2.6 times the measured."}, "notes": ["BoltzTraP2 interpolated the bands from 584 irreducible k-points. The sums over the Fermi surface are at 300 K, without spin–orbit coupling. The plasma frequency is Drude's, unscreened. All electrons are taken to have one mean free path λ, which isn't calculated. Correlations that make electrons heavier are left out."], "values": {"plasma_frequency_eV": 2.85, "rms_fermi_velocity_1e5_m_per_s": 3.0, "resistivity_times_mean_free_path_1e-16_ohm_m2": 19.6, "lowest_plasma_frequency_eV": 2.47, "highest_plasma_frequency_eV": 3.46, "resistivity_times_mean_free_path_along_best_axis_1e-16_ohm_m2": 13.6, "resistivity_times_mean_free_path_along_worst_axis_1e-16_ohm_m2": 26.7}, "structure": {"cell": {"a": 10.427, "b": 5.747, "c": 5.247}, "sites": [["Y", "4c", 0, 0.1897, 0.25], ["Zr", "8g", 0.1824, 0.6573, 0.25]], "relaxed_in": "r²SCAN", "starting_structure": "a calculated one from the Open Quantum Materials Database"}, "ground_state": {"method": "r²SCAN", "program": "dft", "energy_above_hull_meV_per_atom": 72, "magnetic_order": "none"}, "notes_on_the_results": {"notes": ["The plasma frequency is 3.46 eV along b, 2.50 along a and 2.47 along c, with a root mean square of 2.85. On their own k-mesh, these sums have 0.90 states per eV and atom at the Fermi level.", "The resistivity times λ is 13.6 × 10⁻¹⁶ Ω m² along b, 24.1 along c and 26.7 along a, with a harmonic mean of 19.6."]}, "run_times": {"this_property": ["r²SCAN single point with band energies (6 atoms, 300 k-points, bands at 92 k-points): 13 s on 4 vCPUs (Intel Xeon).", "r²SCAN single point with band energies, 4 runs (6 atoms, 300 k-points): from 8 s (bands at 236 k-points) to 19 s (bands at 320 k-points) on 16 vCPUs (Intel Xeon), summing to 52 s.", "BoltzTraP2, band interpolation and Boltzmann transport, 3 runs (6 atoms): from 3 s (6 bands, 92 irreducible k-points) to 4 s (7 bands, 584 irreducible k-points) on 4 vCPUs (Intel Xeon), summing to 10 s.", "Together these used 15 vCPU-minutes."]}}